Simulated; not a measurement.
{"formula": "Rb2NaTlCl6", "space_group": "P2_1/c", "property": "spin–orbit splittings at the band edges", "method": {"name": "r²SCAN with spin–orbit coupling", "program": "dft", "known_error": "In our tests on 11 semiconductors with no atom heavier than tellurium, r²SCAN's split-off energies were typically 5% under the measured ones (in Carrier and Wei, arXiv:cond-mat/0403409), while its gaps are usually too narrow, and its spin splittings have had only one test against measurement (Sakano et al., arXiv:1205.3005)."}, "notes": ["The bands, and so the gap, were made self-consistent with spin–orbit coupling, with no atom moved.", "The crystal has an inversion, which with time reversal keeps every level twofold, so no band's spins are split.", "Coordinates of k are in the reciprocal axes of the conventional cell.", "The remaining notes are on the crystal's structure and ground state.", "The gap of a halide in r²SCAN+rVV10 is typically 25 to 35% too narrow, by our tests."], "caution": "The crystal's structure or ground state is in some doubt; see the notes after the results.", "values": {"r²SCAN_gap_without_the_coupling_eV": 2.68, "r²SCAN_gap_with_the_coupling_eV": 2.7, "valence_top_at": "zone-boundary point k = (0.5, 0.5, −0.5)", "conduction_bottom_at": "Γ", "valence_spin_splitting_meV": 0, "valence_spin_splitting_coefficient_α_eV_Å": 0, "conduction_spin_splitting_meV": 0, "conduction_spin_splitting_coefficient_α_eV_Å": 0}, "structure": {"cell": {"a": 7.272, "b": 7.435, "c": 12.741, "beta": 124.69}, "sites": [["Rb", "4e", 0.2355, 0.0547, 0.7504], ["Na", "2a", 0, 0, 0], ["Tl", "2d", 0.5, 0, 0.5], ["Cl", "4e", 0.1764, 0.198, 0.4662], ["Cl", "4e", 0.2733, 0.7111, 0.4698], ["Cl", "4e", 0.3195, 0.0022, 0.2565]], "relaxed_in": "r²SCAN+rVV10", "starting_structure": "a calculated one from the Alexandria database"}, "ground_state": {"method": "r²SCAN+rVV10", "program": "dft", "energy_above_hull_meV_per_atom": 0, "magnetic_order": "none"}, "notes_on_the_results": {"notes": ["Without the coupling, neither edge is a threefold level that lies clear of the other bands, so no split-off energy is given.", "The remaining notes are on the crystal's structure and ground state.", "Learned potentials relaxed some other structures of this formula and put them higher, and DFT didn't calculate them, so one may still be lower."]}, "run_times": {"this_property": ["r²SCAN single point (20 atoms, 24 k-points): 18 s on 4 vCPUs (Intel Xeon).", "r²SCAN single point (20 atoms, 72 k-points): 11 s on 16 vCPUs (Intel Xeon).", "r²SCAN single point with band energies (20 atoms, 24 k-points, bands at 54 k-points): 16 s on 16 vCPUs (Intel Xeon).", "r²SCAN single point with band energies (20 atoms, 24 k-points, bands at 10 k-points): 18 s on 4 vCPUs (Intel Xeon).", "r²SCAN+SOC single point with band energies (20 atoms, 24 k-points, with a search for the band edges over many further k-points): 40 s on 16 vCPUs (Intel Xeon).", "Together these used 20 vCPU-minutes."]}}